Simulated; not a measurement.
{"formula": "Ba2V4Te3O18", "space_group": "C2/c", "property": "large polarons", "method": {"name": "r²SCAN, by Fröhlich's model and Feynman's solution of it, from the band masses, the Born charges and the vibrations at Γ", "program": "dft", "known_error": "In our tests on six simple semiconductors and halides, the electrons' coupling lay within 20% of the value that follows from measurements in five (listed by Devreese, arXiv:cond-mat/0004497) and was half of it in CuCl (whose measured phonon we took from memory), and holes, edges of d or f bands and compounds of Pb, Bi or Po weren't tested."}, "notes": ["Spin–orbit coupling is left out. Where an edge is made of the levels of Te, other than s levels, it can change that carrier's mass severalfold, and the other values change with the mass.", "Masses are in electron masses, at the polar phonons' energy from each band edge, and α is the Fröhlich coupling. The model leaves out short-range forces, which can trap a carrier whatever its α.", "Here k is in the reciprocal vectors of the cell that is given.", "The remaining notes are on the crystal's structure and ground state.", "In our tests on thirteen oxides of pentavalent V, the gap in r²SCAN was from 13% narrower than the measured one to 30% wider, and more often wider."], "structure": {"cell": {"a": 19.897, "b": 5.672, "c": 14.824, "beta": 99.09}, "sites": [["Ba", "8f", 0.1648, 0.0761, 0.2937], ["V", "8f", 0.0169, 0.1014, 0.101], ["V", "8f", 0.2264, 0.0269, 0.0881], ["Te", "4e", 0, 0.635, 0.25], ["Te", "8f", 0.1102, 0.3965, 0.9681], ["O", "8f", 0.0264, 0.1814, 0.9822], ["O", "8f", 0.0442, 0.1438, 0.6848], ["O", "8f", 0.054, 0.2205, 0.3764], ["O", "8f", 0.0793, 0.278, 0.1483], ["O", "8f", 0.0909, 0.3157, 0.843], ["O", "8f", 0.167, 0.1209, 0.9872], ["O", "8f", 0.1962, 0.1863, 0.6443], ["O", "8f", 0.1942, 0.4258, 0.4359], ["O", "8f", 0.2371, 0.252, 0.1593]], "relaxed_in": "r²SCAN", "starting_structure": "a measured one from the Crystallography Open Database"}, "values": {"electron_frohlich_coupling": 8.76, "electron_polaron_binding_meV": null, "electron_polaron_mass_m_e": null, "hole_frohlich_coupling": null, "hole_polaron_binding_meV": null, "hole_polaron_mass_m_e": null, "mean_longitudinal_polar_phonon_meV": 53}, "ground_state": {"method": "r²SCAN", "program": "dft", "energy_above_hull_meV_per_atom": 0, "magnetic_order": "none"}, "notes_on_the_results": {"notes": ["ε∞ is 4.00 and ε₀ is 13.8, and 1/ε∞ − 1/ε₀, as a mean over directions, is 0.175. The longitudinal polar modes that screen most lie between 20 and 118 meV. One mean stands for them only roughly.", "Electrons, at a point near k = (0, 0.14, 0): the conductivity mass is 11, and α uses ⟨√m⟩² = 8.5. Summed over the polar modes, α is 8.76, and with a mean phonon of 52 meV the length √(ħ/2mω) is 2.9 Å. The polaron is bound by 570 meV, and its mass is 830. With the band's anisotropy, the coupling adds to the polaron's mass, to first order, as α = 10.33 would in a round band. By direction and band, the masses run from about 3.8 to 26 or more, so one mass stands for them only roughly. The polaron's binding and mass count as no value, since so strongly coupled a carrier may well trap itself and hop, which a large polaron's model doesn't describe. At the zone-boundary point k = (0.5, 0.5, 0) the conduction bands are within 0.04 eV of this edge, so these carriers' values are rough.", "Holes, at the zone-boundary point k = (0.5, 0.5, 0): the conductivity mass is 12, and α uses ⟨√m⟩² = 12. Summed over the polar modes, α is 10.25, and with a mean phonon of 53 meV the length √(ħ/2mω) is 2.5 Å. The polaron is bound by 743 meV, and its mass is 2600. With the band's anisotropy, the coupling adds to the polaron's mass, to first order, as α = 13.47 would in a round band. By direction and band, the masses run from about 5.1 to 110 or more, so one mass stands for them only roughly. The polaron's binding and mass are unsure, since so strongly coupled a carrier may well trap itself and hop, which a large polaron's model doesn't describe. Many carriers would lie further from the edge than the band was followed, so the conductivity mass and the polaron's mass are rough. None of these numbers for the holes counts as a value, since in some directions their band turns back short of the energy at which its mass is fitted, so that the fitted masses jump from one direction to the next, and since in r²SCAN another valley at the zone-boundary point k = (1, 0, 0), or a flat stretch of the band, lies within 0.05 eV of their edge, and the model leaves that out.", "Each band within 0.12 eV of an edge is calculated out to 0.4 Å⁻¹ from it, and interpolated smoothly between the calculated directions. The conductivity mass is from the carriers' mean squared speed in those bands, by Boltzmann's weights. Their kT is set to two fifths of the phonons' energy, so that a parabolic band's current would be carried at that energy.", "For the coupling and the range of masses, a band is taken as a parabola in each direction, which understates α and the polaron's mass where it flattens further out. Where it doesn't reach the phonons' energy, the parabola is fitted where it comes nearest to that, and is rough. In the coupling, a split-off band counts by its Boltzmann factor at 300 K, or is left out if it's over 0.04 eV away and flat in some direction. A polaron's mass is the conductivity mass times the factor that Feynman's whole solution gives for the ellipsoid that best fits its band."]}, "run_times": {"this_property": ["r²SCAN DFPT Γ-point phonons, permittivity and Born charges with their ground state (54 atoms, 15 k-points, further k-points of its own for the field's response): 6.6 min on 16 vCPUs (Intel Xeon).", "r²SCAN single point with band energies, 4 runs (54 atoms, 15 k-points): from 8 s (bands at 5 k-points) to 2.4 min (bands at 196 k-points) on 16 vCPUs, summing to 5.5 min.", "Together these used 3.2 vCPU-hours."]}}